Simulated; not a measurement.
{"formula": "Sc4AuC2Bi", "space_group": "P-6m2", "property": "optical response and colour of a metal", "method": {"name": "r²SCAN", "program": "dft", "known_error": "In our tests on 21 metals, its reflectance near 633 nm missed the measured one by 4 percentage points in the median, but by 19 to 28 in copper, TiN and AuAl₂, and in an earlier test by 38 in VN."}, "notes": ["The spectrum is that of independent particles, without local fields or spin–orbit coupling. The free electrons' damping isn't calculated, but taken as 0.1 eV. The transitions between bands are smeared by 0.1 eV, and their lifetimes, which would smooth peaks and dips, are left out.", "A reflectance is a flat surface's at normal incidence, and the colour is that of its mirror reflection in daylight. They and ε are means over polarisations. The film is free-standing and has that mean ε, and the sunlight is AM1.5G. The sphere is far smaller than the wavelength, and a value for a range is a mean over photon energy. The dip is the lowest clear local minimum from 390 to 750 nm, and its place is only rough.", "These are the figures of the magnetic order that is given, and can change much with that order. The plasma energy and colour can be far off if the moments are false.", "The lowest plasmon is taken as the first energy at which ε₁ rises through zero with an ε₂ under 2, or under 5 if that zero is sharp. The strongest peak of energy loss can lie far higher. Over 8 eV ε₁ often grazes zero, so the plasmon can be many eV wide, and another zero could have counted. Its energy hasn't been tested against measurement."], "caution": "The crystal's structure or ground state is in some doubt; see the notes after the results.", "structure": {"cell": {"a": 3.43, "c": 13.98}, "sites": [["Sc", "2g", 0, 0, 0.3197], ["Sc", "2h", "1/3", "2/3", 0.1494], ["Au", "1a", 0, 0, 0], ["C", "2i", "2/3", "1/3", 0.2388], ["Bi", "1d", "1/3", "2/3", 0.5]], "relaxed_in": "r²SCAN", "starting_structure": "a calculated one from the Open Quantum Materials Database"}, "values": {"unscreened_plasma_energy_of_free_electrons_eV": 3.86, "least_unscreened_plasma_energy_over_polarisations_eV": 1.05, "polarisation_of_plasmon_and_onset": "across c", "lowest_plasmon_eV": 12.93, "interband_onset_eV": null, "reflectance_percent": {"450 nm": 50, "550 nm": 48, "633 nm": 43, "650 nm": 41}, "permittivity_at_633_nm": {"ε1": 10, "ε2": 14}, "dip_in_reflectance": {"wavelength_nm": 720, "reflectance_percent": 34}, "interband_ε2": {"0.5 eV": 42, "0.75 eV": 33, "1 eV": 18, "1.25 eV": 15, "1.5 eV": 8.4, "2 eV": 14, "3 eV": 13, "5 eV": 6.3}, "colour_CIELAB": {"L*": 74, "a*": -2, "b*": -2, "C*": 3}, "sunlight_absorbed_by_an_opaque_piece_percent": 49, "daylight_through_a_10_nm_film_percent": 28, "width_of_hyperbolic_range_eV": 0.02, "absorption_of_a_small_sphere_in_water_um2_per_um3": {"400 to 700 nm": 14, "700 to 1350 nm": 8.3}, "mean_interband_ε2_from_800_to_2500_nm": 23}, "ground_state": {"method": "r²SCAN", "program": "dft", "energy_above_hull_meV_per_atom": 15, "magnetic_order": "ferromagnetic", "kind_of_order_is_decided_in_this_method": false}, "notes_on_the_results": {"notes": ["The free electrons' plasma energy is 3.86 eV (4.7 across c and 1.0 along c). The plasmon is given for light polarised across c, where the crystal conducts best. That polarisation's ε₁ first rises through zero at 1.60 eV, but with an ε₂ of 8.8 that is too damped to count as a plasmon. The lowest zero that is sharp, or has little loss, is the plasmon at 12.93 eV.", "Up to 8 eV, the mean ε₂ of the transitions between bands has local peaks of 43 at 0.5 eV, 17 at 2.4 eV and 7.9 at 5.5 eV. For light polarised across c, the ε₂ of the transitions between bands is already over 1 at 0.3 eV, the lowest energy that is looked at, so no onset is given. A clear window, in which it stays under 1 just above the plasmon, is looked for only where the plasmon lies under 5 eV.", "At 633 nm, depending on the polarisation, it reflects 46% across c and 37% along c, a contrast of 9 points.", "Between 0.5 and 5 eV, a small sphere of it in water absorbs with its most prominent peak at 1.53 eV, where its cross-section for each volume is 14 μm² per μm³ and ε is −2.2 + 9.2i for the polarisation that absorbs most. By 5 eV that cross-section has risen further, to 76. The sphere's plasmon needs ε₁ near −3.5 and a small ε₂.", "From 0.3 eV, the lowest energy that is looked at, to 1.60 eV, ε₁ is negative for one polarisation and positive for another, and that is the widest of several such stretches. But to count as hyperbolic it has to be larger in size than ε₂ in both, and no such range is 0.05 eV wide. Within that stretch it comes nearest at 0.31 eV, where ε is −156 + 107i across c and 31 + 31i along c.", "The remaining notes are on the crystal's structure and ground state.", "The magnetic order is undecided, since a rougher run with opposed spins, which are slight within the atomic spheres, ended near or below parallel spins and wasn't followed up. DFT often gives a metal weak moments that the real one lacks, so this one's may not be real."]}, "run_times": {"this_property": ["r²SCAN single point with independent-particle optics (8 atoms, 784 k-points, 108 bands, k·p interpolation between the k-points, spin-polarised): 3.1 min on 4 vCPUs (AMD EPYC)."]}}